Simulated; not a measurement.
{"formula": "RhIrGa4", "space_group": "I4_1/amd", "property": "optical response and colour of a metal", "method": {"name": "r²SCAN", "program": "dft", "known_error": "In our tests on 21 metals, its reflectance near 633 nm missed the measured one by 4 percentage points in the median, but by 19 to 28 in copper, TiN and AuAl₂, and in an earlier test by 38 in VN."}, "notes": ["The spectrum is that of independent particles, without local fields or spin–orbit coupling. The free electrons' damping isn't calculated, but taken as 0.1 eV. The transitions between bands are smeared by 0.1 eV, and their lifetimes, which would smooth peaks and dips, are left out.", "A reflectance is a flat surface's at normal incidence, and the colour is that of its mirror reflection in daylight. They and ε are means over polarisations. The film is free-standing and has that mean ε, and the sunlight is AM1.5G. The sphere is far smaller than the wavelength, and a value for a range is a mean over photon energy.", "The lowest plasmon is taken as the first energy at which ε₁ rises through zero with an ε₂ under 2, or under 5 if that zero is sharp. The strongest peak of energy loss can lie far higher. Over 8 eV ε₁ often grazes zero, so the plasmon can be many eV wide, and another zero could have counted. Its energy hasn't been tested against measurement."], "structure": {"origin_choice": 2, "cell": {"a": 5.86, "c": 11.723}, "sites": [["Rh", "4a", 0, 0.75, 0.125], ["Ir", "4b", 0, 0.25, 0.375], ["Ga", "16f", 0.2489, 0, 0]], "relaxed_in": "r²SCAN", "starting_structure": "a calculated one from the Alexandria database"}, "values": {"unscreened_plasma_energy_of_free_electrons_eV": 7.12, "polarisation_of_plasmon_and_onset": "none, as they are those of the mean ε", "lowest_plasmon_eV": 15.62, "interband_onset_eV": null, "reflectance_percent": {"450 nm": 48, "550 nm": 56, "633 nm": 67, "650 nm": 71}, "permittivity_at_633_nm": {"ε1": -9.2, "ε2": 8.8}, "interband_ε2": {"0.5 eV": 27, "0.75 eV": 31, "1 eV": 34, "1.25 eV": 23, "1.5 eV": 14, "2 eV": 8.5, "3 eV": 10, "5 eV": 4.0}, "plasmonic_quality_−ε1/ε2_at_633_nm": 1.0, "colour_CIELAB": {"L*": 80, "a*": 3, "b*": 8, "C*": 9}, "sunlight_absorbed_by_an_opaque_piece_percent": 28, "daylight_through_a_10_nm_film_percent": 37, "width_of_hyperbolic_range_eV": 0.0, "absorption_of_a_small_sphere_in_water_um2_per_um3": {"400 to 700 nm": 24, "700 to 1350 nm": 2.8}, "mean_interband_ε2_from_800_to_2500_nm": 26}, "ground_state": {"method": "r²SCAN", "program": "dft", "energy_above_hull_meV_per_atom": 92, "magnetic_order": "none"}, "notes_on_the_results": {"notes": ["The free electrons' plasma energy is 7.12 eV (7.1 across c and 7.2 along c). The mean ε₁ first rises through zero at 5.30 eV, but with an ε₂ of 3.8 that is too damped to count as a plasmon. With such a loss a zero counts only if its width is under a fifth of its energy, and this one's width is 1.26 eV. The lowest zero that is sharp, or has little loss, is the plasmon at 15.62 eV.", "Up to 8 eV, the mean ε₂ of the transitions between bands has local peaks of 36 at 0.9 eV, 10 at 2.3 eV and 11 at 7.5 eV. It is already over 1 at 0.3 eV, the lowest energy that is looked at, so no onset is given. A clear window, in which it stays under 1 just above the plasmon, is looked for only where the plasmon lies under 5 eV.", "The absorption of a small sphere of it in water has no strong, clear peak between 0.5 and 5 eV, but rises to 123 μm² per μm³ by 5 eV. The sphere's plasmon needs ε₁ near −3.5 and a small ε₂."]}, "run_times": {"this_property": ["r²SCAN single point with independent-particle optics (12 atoms, 288 k-points, 144-point k-mesh for the optics, 169 bands, k·p interpolation between the k-points): 1.9 min on 4 vCPUs (Intel Xeon)."]}}